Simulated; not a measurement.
{"formula": "FrEu2Cr2F11", "space_group": "I4/mmm", "property": "relaxed structure and formation energy", "method": {"name": "r²SCAN+U (U = 1 eV on Cr)", "program": "dft", "known_error": "On oxides and halides with a U in our tests, it missed measured formation enthalpies by 0.03 eV per atom and volumes by 1% on average."}, "notes": ["DFT took every step of the relaxation. No distortion of lower symmetry was looked for, except any that an order of spins or orbitals brings, so the crystal may be unstable against one.", "The values with spin–orbit coupling rest on a further run, with no atom moved and the spins started along c. All the others leave it out.", "The hull is built from a list of measured and predicted phases of these elements, in the same method. Most of those were relaxed by a learned potential and then loosely by DFT, which in a few left the potential's cell as it was.", "The energies of the metals with a U, and of O₂, F₂ and Cl₂, each have a shift that is fitted to measured formation enthalpies.", "In our tests on fluorides of Cr and Co, the method favoured the metal's higher valence by about 0.2 eV per metal atom, which bears on the energy above the hull.", "The states at the Fermi level are averaged over about 0.1 eV.", "A label such as F1 counts that element's sites, in the structure's order.", "Our list of phases has no other structure of this formula, so none was compared.", "Nearly all the compounds of Fr from which the hull is built are copies of like elements' compounds, so a missing competing phase is likelier than usual.", "r²SCAN can make the volume of a compound of divalent Eu 5% too small.", "Francium has no stable isotope, so this crystal is radioactive.", "Going by its formulas, the lowest mixture of competing phases holds more trivalent Eu than the crystal does. r²SCAN binds that ion too weakly, and so puts the crystal too low against that mixture, by up to about 30 meV per atom.", "r²SCAN+U can choose the wrong magnetic order, or give one to a crystal that really has none."], "caution": "Some of these results are doubtful; see the notes after them.", "values": {"formation_energy_eV_per_atom": -3.464, "energy_above_hull_meV_per_atom": 63, "band_gap_eV": 0.0, "states_at_fermi_level_per_eV_per_atom": 0.72, "unenhanced_sommerfeld_coefficient_mJ_per_K2_per_mol_of_atoms": 1.7, "density_g_per_cm3": 5.46, "volume_Å3_per_atom": 15.98, "magnetic_order": "ferrimagnetic", "kind_of_order_is_decided_in_this_method": false, "net_moment_μB_per_formula_unit": 7.66, "formation_energy_with_spin_orbit_eV_per_atom": -3.463, "band_gap_with_spin_orbit_eV": 0.0, "states_at_fermi_level_with_spin_orbit_per_eV_per_atom": 1.11, "dimensions_of_bonding": 3, "is_polar": false, "nearest_neighbours_Å": {"Cr–F": 1.9, "Eu–F": 2.63, "Fr–F": 3.08}, "neighbours": {"Fr": "8 F at 3.08 Å [distorted FrF₈ cube; 2 more F at 3.73 Å]", "Eu": "12 F (8 at 2.63 and 4 at 2.90 Å) [distorted EuF₁₂ cuboctahedron]", "Cr": "6 F (1 at 1.90, 4 at 1.91 and 1 at 1.96 Å) [CrF₆ octahedron, angles 84 to 96°]", "F1": "2 Cr at 1.96 Å (180° apart)", "F2": "1 Cr at 1.90 Å and 4 Eu at 2.90 Å", "F3": "1 Cr at 1.91 Å, 2 Eu at 2.63 Å and 1 Fr at 3.08 Å"}, "shortest_distances_of_other_pairs_Å": {"Eu–Cr": 3.43, "Cr–Cr": 3.93}, "lowest_mixture_of_other_formulas": [{"formula": "Eu5F12", "space_group": "I4/m", "share_of_atoms": 0.425, "formation_energy_eV_per_atom": -4.238, "structure_is_from": "our own calculations"}, {"formula": "FrCr3F9", "space_group": "P6/mmm", "share_of_atoms": 0.357, "formation_energy_eV_per_atom": -3.011, "structure_is_by_analogy": true}, {"formula": "FrCrF4", "space_group": "P-62m", "share_of_atoms": 0.21, "formation_energy_eV_per_atom": -3.089, "structure_is_by_analogy": true}, {"formula": "Cr", "share_of_atoms": 0.007}], "energy_above_that_mixture_meV_per_atom": 63}, "structure": {"cell": {"a": 5.801, "c": 15.194}, "sites": [["Fr", "2a", 0, 0, 0], ["Eu", "4d", 0, 0.5, 0.25], ["Cr", "4e", 0, 0, 0.3708], ["F", "2b", 0, 0, 0.5], ["F", "4e", 0, 0, 0.2455], ["F", "16m", 0.2317, 0.2317, 0.3579]], "relaxed_in": "r²SCAN+U (U = 1 eV on Cr)", "before_relaxation": {"source": "a guess, made by putting other elements into another crystal's structure, with its cell estimated from like compounds, by learned potentials and a fit to DFT's volumes", "space_group": "I4/mmm", "cell": {"a": 5.854, "c": 14.925}, "sites": [["Fr", "2a", 0, 0, 0], ["Eu", "4d", 0, 0.5, 0.25], ["Cr", "4e", 0, 0, 0.3695], ["F", "2b", 0, 0, 0.5], ["F", "4e", 0, 0, 0.2423], ["F", "16m", 0.2317, 0.2317, 0.3576]]}}, "notes_on_the_results": {"notes": ["Through its 12 F, Eu shares faces with 4 Eu and 4 Cr, and corners with 4 Eu. Through its 6 F, Cr shares faces with 4 Eu, and a corner with 1 Cr (Cr–F–Cr 180°). That count leaves out Fr.", "The formation energy is relative to bcc Fr (a calculated form, as the solid has never been made), distorted bcc Eu (antiferromagnetic in r²SCAN), Cr's fitted energy and F₂'s fitted energy.", "The relaxed crystal is itself among the listed phases, one built by analogy with a form of CsBa₂Cr₂F₁₁.", "The lowest calculated mixture of competing phases rests on the fitted energy of Cr, with which that metal's compounds are usually off by 0.1 eV for each of its atoms, and seldom by over 0.3. Alloys and other metal-rich compounds of Cr are left out in r²SCAN+U, and one of them might lower the mixture.", "The magnetic order is undecided, since the lowest states are too close to rank with confidence.", "Occupations of the d shells' natural orbitals, out of 1 for each spin, with U = 1 eV on Cr: Cr, majority 0.98 × 3, 0.30, 0.24 and minority 0.20, 0.19, 0.09, 0.08 × 2.", "The electrons with a U may settle in several states, and this is the lowest that a search found in this cell.", "Its Fermi level lies about 0.2 eV below a gap of about 0.4 eV, with 1 hole between them for every 16 atoms. r²SCAN puts europium's filled 4f states too high, which often closes a gap, and then makes its magnetic order unreliable. In that functional the crystal's electrons nearly fill whole bands, so the real one may well be a semiconductor.", "Spin–orbit coupling's change in the states at the Fermi level is so large that it may come from a sharp peak in the density of states, and is then unreliable."]}, "run_times": {"relaxation_and_ground_state": ["r²SCAN+U single point, 16 runs (16 atoms, spin-polarised): from 54 s (32 k-points) to 9.1 min (147 k-points, light settings) on 4 vCPUs (Intel Xeon), summing to 46 min.", "r²SCAN+U single point, 15 runs (spin-polarised): from 17 s (16 atoms, 75 k-points, light settings) to 7.7 min (32 atoms, 64 k-points, light settings) on 16 vCPUs, summing to 34 min.", "r²SCAN+U search for the lowest filling of the orbitals, 2 runs (16 atoms, 9 k-points, spin-polarised, light settings): 33 s to 2.0 min each on 4 vCPUs (Intel Xeon).", "r²SCAN+U relaxation, 3 runs (spin-polarised): from 67 s (16 atoms, 147 k-points, 7 steps) to 13 min (32 atoms, 100 k-points, 6 steps) on 16 vCPUs, summing to 18 min.", "r²SCAN+U single point with band energies, 2 runs (16 atoms, 392 k-points, spin-polarised): 81 s (bands at 10 k-points) and 91 s (bands at 99 k-points) on 16 vCPUs (Intel Xeon).", "r²SCAN+U single point with density of states (16 atoms, 75 k-points, 600-point k-mesh for the density of states, spin-polarised): 51 s on 16 vCPUs (Intel Xeon).", "r²SCAN+U+SOC single point with density of states (16 atoms, 75 k-points, 600-point k-mesh for the density of states): 2.1 min on 16 vCPUs (AMD EPYC).", "Together these used 19 vCPU-hours."]}}